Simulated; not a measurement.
{"formula": "ZnS", "space_group": "P3m1", "property": "large polarons", "method": {"name": "r²SCAN, by Fröhlich's model and Feynman's solution of it, from the band masses, the Born charges and the vibrations at Γ", "program": "dft", "known_error": "In our tests on six simple semiconductors and halides, the electrons' coupling lay within 20% of the value that follows from measurements in five (listed by Devreese, arXiv:cond-mat/0004497) and was half of it in CuCl (whose measured phonon we took from memory), and holes, edges of d or f bands and compounds of Pb, Bi or Po weren't tested."}, "notes": ["Masses are in electron masses, at the polar phonons' energy from each band edge, and α is the Fröhlich coupling. The model leaves out short-range forces, which can trap a carrier whatever its α.", "The remaining notes are on the crystal's structure and ground state.", "The gap in r²SCAN is typically 20 to 30% too narrow, by our tests."], "caution": "Some of these results are doubtful; see the notes after them.", "values": {"electron_frohlich_coupling": 0.526, "electron_polaron_binding_meV": 22, "electron_polaron_mass_m_e": 0.22, "hole_frohlich_coupling": null, "hole_polaron_binding_meV": null, "hole_polaron_mass_m_e": null, "mean_longitudinal_polar_phonon_meV": 42}, "structure": {"cell": {"a": 3.81, "c": 49.821}, "sites": [["Zn", "1a", 0, 0, 0], ["Zn", "1a", 0, 0, 0.1251], ["Zn", "1a", 0, 0, 0.3125], ["Zn", "1a", 0, 0, 0.4376], ["Zn", "1a", 0, 0, 0.6875], ["Zn", "1a", 0, 0, 0.8127], ["Zn", "1b", "1/3", "2/3", 0.0625], ["Zn", "1b", "1/3", "2/3", 0.25], ["Zn", "1b", "1/3", "2/3", 0.5], ["Zn", "1b", "1/3", "2/3", 0.6251], ["Zn", "1b", "1/3", "2/3", 0.8751], ["Zn", "1c", "2/3", "1/3", 0.1876], ["Zn", "1c", "2/3", "1/3", 0.375], ["Zn", "1c", "2/3", "1/3", 0.5625], ["Zn", "1c", "2/3", "1/3", 0.7501], ["Zn", "1c", "2/3", "1/3", 0.9375], ["S", "1a", 0, 0, 0.0468], ["S", "1a", 0, 0, 0.1719], ["S", "1a", 0, 0, 0.3593], ["S", "1a", 0, 0, 0.4844], ["S", "1a", 0, 0, 0.7344], ["S", "1a", 0, 0, 0.8595], ["S", "1b", "1/3", "2/3", 0.1095], ["S", "1b", "1/3", "2/3", 0.2968], ["S", "1b", "1/3", "2/3", 0.5468], ["S", "1b", "1/3", "2/3", 0.6719], ["S", "1b", "1/3", "2/3", 0.9219], ["S", "1c", "2/3", "1/3", 0.2344], ["S", "1c", "2/3", "1/3", 0.4219], ["S", "1c", "2/3", "1/3", 0.6095], ["S", "1c", "2/3", "1/3", 0.797], ["S", "1c", "2/3", "1/3", 0.9844]], "relaxed_in": "r²SCAN", "starting_structure": "a calculated one from the Materials Project"}, "ground_state": {"method": "r²SCAN", "program": "dft", "energy_above_hull_meV_per_atom": 0, "magnetic_order": "none"}, "notes_on_the_results": {"notes": ["ε∞ is 5.42 and ε₀ is 8.50, and 1/ε∞ − 1/ε₀, as a mean over directions, is 0.0668. The longitudinal polar modes that screen most lie at about 42 meV.", "Electrons, at Γ: the conductivity mass is 0.20, and α uses ⟨√m⟩² = 0.19. Summed over the polar modes, α is 0.53, and with a mean phonon of 42 meV the length √(ħ/2mω) is 21.6 Å. The polaron is bound by 22.5 meV, and its mass is 0.22.", "Holes, at Γ: by our interpolation, one of their bands is flat, or curves the other way, in some direction, so no mass is given, and the model isn't applied.", "Each band within 0.12 eV of an edge is calculated out to 0.4 Å⁻¹ from it, and interpolated smoothly between the calculated directions. The conductivity mass is from the carriers' mean squared speed in those bands, by Boltzmann's weights. Their kT is set to two fifths of the phonons' energy, so that a parabolic band's current would be carried at that energy.", "For the coupling and the range of masses, a band is taken as a parabola in each direction, which understates α and the polaron's mass where it flattens further out. Where it doesn't reach the phonons' energy, the parabola is fitted where it comes nearest to that, and is rough. In the coupling, a split-off band counts by its Boltzmann factor at 300 K, or is left out if it's over 0.04 eV away and flat in some direction. A polaron's mass is the conductivity mass times the factor that Feynman's whole solution gives for the ellipsoid that best fits its band.", "The lowest vibration at Γ, at 18 cm⁻¹, is too near zero to tell whether the crystal would distort."]}, "run_times": {"this_property": ["r²SCAN DFPT Γ-point phonons, permittivity and Born charges with their ground state (32 atoms, 49 k-points, further k-points of its own for the field's response): 5.0 min on 16 vCPUs (Intel Xeon).", "r²SCAN single point with band energies (32 atoms, 36 k-points, bands at 56 k-points): 21 s on 16 vCPUs (AMD EPYC).", "r²SCAN single point with band energies (32 atoms, 36 k-points, bands at 169 k-points): 4.6 min on 16 vCPUs (Intel Xeon).", "Together these used 2.6 vCPU-hours."]}}